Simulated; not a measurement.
{"formula": "Ca5Ga2Sn5", "space_group": "C2/m", "property": "relaxed structure and formation energy", "method": {"name": "r²SCAN", "program": "dft", "known_error": "On alloys and other crystals with few anions or none in our tests, it missed measured formation enthalpies by 0.05 eV per atom and volumes by 1.5% on average. Its competing phases and elements may have used any of our builds. Put on one zero, their energies agreed within 0.13 meV per atom in nine of ten, but about one magnetic run in fifty ended in another state."}, "notes": ["DFT took every step of the relaxation. No distortion of lower symmetry was looked for, except any that an order of spins or orbitals brings, so the crystal may be unstable against one.", "The values with spin–orbit coupling rest on a further run, with no atom moved. All the others leave it out.", "The hull is built from a list of measured and predicted phases of these elements, in the same method. Most of those were relaxed by a learned potential and then loosely by DFT, which in a few left the potential's cell as it was.", "The states at the Fermi level are averaged over about 0.1 eV.", "A label such as Ca1 counts that element's sites, in the structure's order.", "The formation energy is relative to fcc Ca, α-Ga and grey Sn.", "Our list of phases has no other structure of this formula, so none was compared.", "r²SCAN puts grey tin, the reference for Sn, about 0.1 eV per atom too far below white tin, the metal (against the real difference in Mehl et al., arXiv:2010.07168). So a metal's formation energy can be about 0.1 eV too high for each Sn atom, as our fit to measured intermetallics also finds, with a wide scatter. That changes its energy above the hull only where elemental Sn is a competing phase."], "caution": "Some of these results are doubtful; see the notes after them.", "structure": {"cell": {"a": 16.171, "b": 4.674, "c": 11.109, "beta": 128.85}, "sites": [["Ca", "2a", 0, 0, 0], ["Ca", "4i", 0.109, 0, 0.4187], ["Ca", "4i", 0.1848, 0, 0.8262], ["Ga", "4i", 0.3608, 0, 0.7727], ["Sn", "2d", 0, 0.5, 0.5], ["Sn", "4i", 0.2555, 0, 0.3122], ["Sn", "4i", 0.4435, 0, 0.1547]], "relaxed_in": "r²SCAN", "before_relaxation": {"source": "a calculated one from the Alexandria database", "space_group": "C2/m", "cell": {"a": 16.314, "b": 4.766, "c": 10.848, "beta": 128.47}, "sites": [["Ca", "2a", 0, 0, 0], ["Ca", "4i", 0.1115, 0, 0.4194], ["Ca", "4i", 0.1793, 0, 0.8285], ["Ga", "4i", 0.3594, 0, 0.7826], ["Sn", "2d", 0, 0.5, 0.5], ["Sn", "4i", 0.2575, 0, 0.3078], ["Sn", "4i", 0.4445, 0, 0.1501]]}}, "values": {"formation_energy_eV_per_atom": -0.582, "energy_above_hull_meV_per_atom": 90, "cohesive_energy_eV_per_atom": 3.28, "band_gap_eV": 0.0, "states_at_fermi_level_per_eV_per_atom": 0.43, "unenhanced_sommerfeld_coefficient_mJ_per_K2_per_mol_of_atoms": 1.0, "density_g_per_cm3": 4.74, "volume_Å3_per_atom": 27.25, "magnetic_order": "none", "formation_energy_with_spin_orbit_eV_per_atom": -0.583, "band_gap_with_spin_orbit_eV": 0.0, "states_at_fermi_level_with_spin_orbit_per_eV_per_atom": 0.43, "dimensions_of_bonding": 3, "is_polar": false, "nearest_neighbours_Å": {"Ga–Sn": 2.73, "Sn–Sn": 3.11, "Ca–Ga": 3.13, "Ca–Sn": 3.22}, "neighbours": {"Ca1": "4 Ga at 3.13 Å, 6 Sn (2 at 3.34 and 4 at 3.35 Å) and 2 Ca at 3.80 Å", "Ca2": "7 Sn (1 at 3.24, 2 at 3.31 and 4 at 3.37 Å), 3 Ga (2 at 3.39 and 1 at 3.46 Å) and 3 Ca (1 at 3.71, 1 at 3.80 and 1 at 3.88 Å)", "Ca3": "7 Sn at 3.22 to 3.73 Å, 1 Ga at 3.25 Å and 4 Ca (1 at 3.71, 2 at 3.82 and 1 at 3.88 Å)", "Ga": "3 Sn (1 at 2.73 and 2 at 2.77 Å) and 6 Ca at 3.13 to 3.46 Å", "Sn1": "4 Sn (2 at 3.11 and 2 at 3.34 Å) and 8 Ca (4 at 3.37 and 4 at 3.73 Å)", "Sn2": "2 Ga at 2.77 Å (115° apart), 1 Sn at 3.11 Å and 6 Ca at 3.24 to 3.34 Å", "Sn3": "1 Ga at 2.73 Å, 7 Ca at 3.22 to 3.42 Å and 1 Sn at 3.34 Å"}, "lowest_mixture_of_other_formulas": [{"formula": "CaSn", "space_group": "Cmcm", "share_of_atoms": 0.5, "formation_energy_eV_per_atom": -0.75, "structure_is_from": "the Materials Project"}, {"formula": "CaGaSn", "space_group": "P6_3/mmc", "share_of_atoms": 0.5, "formation_energy_eV_per_atom": -0.595, "structure_is_from": "the Materials Project"}], "energy_above_that_mixture_meV_per_atom": 90, "lower_form_from_a_second_start": {"space_group": "C2/m", "cell": {"a": 16.246, "b": 4.484, "c": 12.085, "beta": 130.21}, "sites": [["Ca", "2a", 0, 0, 0], ["Ca", "4i", 0.1099, 0, 0.4246], ["Ca", "4i", 0.2026, 0, 0.8319], ["Ga", "4i", 0.3653, 0, 0.7488], ["Sn", "2d", 0, 0.5, 0.5], ["Sn", "4i", 0.2491, 0, 0.3113], ["Sn", "4i", 0.4405, 0, 0.1706]]}}, "notes_on_the_results": {"notes": ["Started from a learned potential's guess instead, DFT relaxes the crystal into another form, with space group C2/m and 28.02 Å³ per atom, which is 5 meV per atom lower.", "Neighbours in that form: Ca1 has 4 Ga at 3.23 Å and 6 Sn (2 at 3.30 and 4 at 3.58 Å). Ca2 has 3 Ga (2 at 3.27 and 1 at 3.40 Å), 7 Sn at 3.31 to 3.34 Å and 1 Ca at 3.88 Å. Ca3 has 7 Sn (4 at 3.22, 1 at 3.36 and 2 at 3.86 Å), 1 Ga at 3.38 Å and 3 Ca (1 at 3.88 and 2 at 3.98 Å). Ga has 3 Sn (1 at 2.63 and 2 at 2.70 Å) and 6 Ca at 3.23 to 3.40 Å. Sn1 has 4 Sn (2 at 3.13 and 2 at 3.44 Å) and 8 Ca (4 at 3.34 and 4 at 3.86 Å). Sn2 has 2 Ga at 2.70 Å (113° apart), 1 Sn at 3.13 Å and 6 Ca at 3.22 to 3.32 Å. Sn3 has 1 Ga at 2.63 Å, 7 Ca at 3.22 to 3.58 Å and 1 Sn at 3.44 Å.", "The other values and the later notes are of the crystal, and not of that form.", "No moments survive from a start with parallel spins."]}, "run_times": {"relaxation_and_ground_state": ["The learned potential PET-MAD, first guess at the structure, which DFT may not use (12 atoms): 25 s on 4 vCPUs (AMD EPYC).", "r²SCAN single point, 4 runs (12 atoms): from 18 s (120 k-points, light settings) to 19 s (108 k-points, light settings) on 4 vCPUs (AMD EPYC), summing to 75 s.", "r²SCAN single point, 4 runs (12 atoms): from 9 s (108 k-points, spin-polarised, light settings) to 19 s (300 k-points) on 16 vCPUs (AMD EPYC), summing to 54 s.", "r²SCAN relaxation, 4 runs (12 atoms): from 12 s (60 k-points, 5 steps) to 41 s (300 k-points, 6 steps) on 16 vCPUs (AMD EPYC), summing to 99 s.", "r²SCAN single point with band energies (12 atoms, 160 k-points, bands at 182 k-points): 22 s on 16 vCPUs (AMD EPYC).", "r²SCAN single point with density of states (12 atoms, 72 k-points, 576-point k-mesh for the density of states): 16 s on 16 vCPUs (AMD EPYC).", "r²SCAN+SOC single point with density of states (12 atoms, 72 k-points, 576-point k-mesh for the density of states): 87 s on 16 vCPUs (AMD EPYC).", "Together these used 81 vCPU-minutes."]}}